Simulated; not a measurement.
{"formula": "ZrO2", "space_group": "P2_1/c", "property": "a first look at the mean thermal expansion and, from orthorhombic up, each axis's", "method": {"name": "quasi-harmonic phonons in a learned potential, starting from the crystal as relaxed in r²SCAN", "program": "the learned potential PET-MAD", "settings": {"potential": "PET-MAD"}, "run_in": "PET-MAD", "by_quantity": ["Grüneisen parameter: PET-MAD, quasi-harmonic to first order, on a structure that the potential relaxed and DFT didn't, at 300 K", "heat capacity: PET-MAD, quasi-harmonic to first order, at constant pressure, on a structure that the potential relaxed and DFT didn't, at 300 K", "linear thermal expansion: PET-MAD, quasi-harmonic to first order, on a structure that the potential relaxed and DFT didn't, at 300 K; a mean over directions", "mean linear thermal expansion: PET-MAD, quasi-harmonic to first order, on a structure that the potential relaxed and DFT didn't; a mean over directions"], "in_general": "The potential, not DFT, relaxes the crystal, whose phonons are calculated with it pulled and pushed. Grüneisen's relation gives the expansion, at the volume of 0 K. A potential's phonons can change erratically with strain. Which axis expands most is often wrong. The potential gives the forces and stresses. Our own scripts relax the crystal and take its compliance and force constants by finite differences, phonopy interpolates those, and the scripts sum over the modes.", "caveats": ["This first-order formula was chosen here over the full quasi-harmonic one because it matched measured expansions better, and this crystal may have been among those compared."]}, "caution": "Some of these results are doubtful; see the notes after them.", "structure": {"cell": {"a": 5.154, "b": 5.226, "c": 5.332, "beta": 99.41}, "sites": [["Zr", "4e", 0.2239, 0.0422, 0.2903], ["O", "4e", 0.0503, 0.7428, 0.5224], ["O", "4e", 0.4313, 0.1673, 0.6551]], "relaxed_in": "r²SCAN", "starting_structure": "a measured one from the Crystallography Open Database"}, "values": {"mean_linear_thermal_expansion_at_300_K_by_a_learned_potential_in_10⁻⁶/K": 6.2, "mean_linear_thermal_expansion_from_300_to_1000_K_by_a_learned_potential_in_10⁻⁶/K": 7.4, "mean_Grüneisen_parameter_at_300_K_by_a_learned_potential": 1.22, "thermal_pressure_coefficient_at_300_K_by_a_learned_potential_in_MPa/K": 3.25, "Reuss_bulk_modulus_at_300_K_by_a_learned_potential_in_GPa": null, "heat_capacity_at_constant_pressure_at_300_K_by_a_learned_potential_in_J/(K·mol_of_atoms)": 19.1, "thermal_expansion_along_a_at_300_K_by_a_learned_potential_in_10⁻⁶/K": null, "thermal_expansion_along_b_at_300_K_by_a_learned_potential_in_10⁻⁶/K": null, "thermal_expansion_along_c_at_300_K_by_a_learned_potential_in_10⁻⁶/K": null}, "notes_on_the_results": {"notes": ["Thermal expansion, quasi-harmonic to first order, in the learned potential PET-MAD, which learned r²SCAN. The potential itself relaxed the crystal, to 11.82 Å³ per atom, and every value here is for that structure, which DFT didn't relax. The phonons are on a dense mesh, with the crystal pulled and pushed a little. This tool gives the axes only where the symmetry is clearly orthorhombic or higher. It leaves out electrons, spins, defects, melting and other changes of phase, and any anharmonicity beyond the modes' shift with strain.", "At 300 K the mean linear coefficient is 6.2 × 10⁻⁶/K. The mean coefficient is 2.1 at 100 K, 4.8 at 200 K, 6.9 at 400 K, 7.2 at 500 K, 7.6 at 700 K, 7.8 at 1000 K and 7.9 at 1300 K, and averages 7.4 from 300 to 1000 K. The modes and the stiffness are kept as at 0 K, so a real crystal's coefficient usually rises further when hot.", "At 300 K the coefficient is the mean Grüneisen parameter, 1.22, times the heat capacity, 2.65 J/(K cm³), over three times the bulk modulus, 175.5 GPa by Reuss's bound, all at the volume that zero-point motion gives at 0 K. The first two multiply to the thermal pressure coefficient, by which the pressure rises at fixed volume: 3.25 MPa/K.", "The lowest third of the modes, at 179 cm⁻¹ on average and with 69% of their kinetic energy on Zr, have a Grüneisen parameter of 1.10, and add 2.3 × 10⁻⁶/K to the mean coefficient. For the middle third (350 cm⁻¹, 72% on O) those are 1.52 and 2.7, and for the highest (574 cm⁻¹, 96% on O) 1.02 and 1.3.", "Zero-point motion changes the static crystal's volume by +0.63%, and warming to 300 K by a further +0.30%. The bulk modulus, 169.7 GPa in the static crystal, rises with that, where a crystal's usually falls. So the 178.2 GPa that it comes to when warm isn't counted as a result, and the coefficients, which are divided by it, are less sure. The heat capacity at 300 K is 19.0 J/(K·mol of atoms) at constant volume, and 19.1 at constant pressure."]}, "run_times": {"this_calculation": ["The learned potential PET-MAD, relaxation (12 atoms): 15 s on 4 vCPUs (AMD EPYC).", "The learned potential PET-MAD, relaxation, and quasi-harmonic phonons in supercells (12-atom unit cell): 2.3 min on 4 vCPUs (AMD EPYC).", "Together these used 10 vCPU-minutes."]}}